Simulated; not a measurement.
{"material": "In(101) on LaAlO₃(10−14) (rhombohedral perovskite structure)", "family": "metal films on oxides and halides", "design": {"metal": "In(101)", "substrate": "LaAlO3(10-14)"}, "interface": "In(101) on LaAlO₃(10−14) (rhombohedral perovskite structure)", "metal_structure": "body-centred tetragonal", "model": "A clean film on a clean face, at 0 K. It is strained to a common cell with at least six of its atoms to a layer, and never to a smaller one or a multiple of that, even where the two lattices match, so it usually meets the face at many different sites. The work of adhesion is the work to part them, or twice the metal's surface energy if that is less. The contact angle follows from it by the Young–Dupré equation.", "method": "r²SCAN+rVV10 with PAW at 450 eV, in the DFT code. The learned potential PET-MAD searched for the face's reconstruction and the film's placing, and DFT relaxed the lowest that it found, with the ceramic's lower half held and the film's outer layers rigid. There is no dipole correction. Each material's crystal and surface energy, and an insulator's band edges, were calculated once beforehand, and aren't among this design's timed runs.", "check_against_measurements": {"summary": "The work of adhesion was compared with published wetting, mostly read at second hand (Harding 1970, Ogino 1973, Li 1992, Gladkikh 2015, and others). Nearly all is of liquid drops, whose works were divided by 0.78, the median ratio of the liquids' measured tensions to the calculated surface energies. On 46 pairs, changes were 0.73 J/m² off, against 0.84 for predicting none, but changes of substrate alone were no better than predicting none, and Fe, Co and Ni on silica came out about 1 J/m² too low. So the least change is supported only for a change of metal. A single contact angle, fitted to all pairs, does better, at 0.60. Pairs that reacted in the laboratory were left out, though some are allowed here, such as Ti on MgO. The angle was not scored, and the height and the barrier are unchecked. Three pairs that were found later, on Y₂O₃ and BaTiO₃, were missed by 0.4 to 0.6 J/m², and leave those figures nearly as they are. Only 16 of the listed crystals were compared, so the rest are unchecked, as are films of Sb, Bi and compounds.", "properties": {"work of adhesion": {"bar": "missed, with an error in a change of 0.73 J/m² where at most 0.45 was allowed, and 73% of signs right where 80% were needed", "least_change_taken_as_resolved": "0.8 J/m²"}}, "failed": {"a work of adhesion's change between two substrates": "an error in a change of 0.68 J/m², against a bar of 0.45 and 0.60 for predicting no change"}}, "caution": "Some of these results are doubtful; see the notes after them.", "work_of_adhesion_J_per_m2": 0.67, "work_to_part_J_per_m2": 0.67, "work_to_part_before_sides_relax_J_per_m2": 0.83, "work_to_part_by_PET_MAD_J_per_m2": 0.49, "given_back_as_sides_relax_J_per_m2": {"film": 0.08, "ceramic": 0.08}, "contact_angle_degrees": 72, "metal_surface_energy_J_per_m2": 0.52, "ceramic_surface_energy_mean_of_both_faces_J_per_m2": 1.85, "first_layer_above_highest_ceramic_atom_angstrom": 2.28, "first_layer_to_nearest_ceramic_atom": {"In–O": {"least_angstrom": 2.24, "mean_angstrom": 2.95, "film_atoms": 13, "film_atoms_near_the_least": 6, "near_means_within_angstrom": 0.35}, "In–La": {"least_angstrom": 3.49, "mean_angstrom": 3.72, "film_atoms": 13, "film_atoms_near_the_least": 9, "near_means_within_angstrom": 0.35}, "In–Al": {"least_angstrom": 3.42, "mean_angstrom": 3.8, "film_atoms": 13, "film_atoms_near_the_least": 8, "near_means_within_angstrom": 0.35}}, "in_the_top_angstrom_of_a_cell_of_the_bare_face": "4 O and 2 La", "area_angstrom2": 121.5, "film_principal_strains": [0.0568, -0.0692], "angle_as_laid_between_film_shortest_in_plane_bond_and_face_shortest_repeat_degrees": 35.2, "k_mesh": [5, 1, 1], "electron_barrier_with_HSE06_edges_eV": 1.22, "ceramic_HSE06_gap_on_its_mesh_eV": 5.29, "barrier_range_over_the_middle_atoms_eV": 0.26, "barrier_definition": "The bulk's HSE06 conduction edge, lined up on the electrostatic potential at the slab's middle atoms, less the slab's r²SCAN+rVV10 Fermi level. The range is the span of those atoms' line-ups. That span is between single sites of a thin, relaxed slab, and isn't the mean's error. In 173 test designs the innermost atoms alone moved the mean by at most about 0.25 eV.", "bulk_HSE06_and_r2SCAN_edges_seconds_on_16_CPUs": 36, "crystals": ["LaAlO₃ is indexed in R-3c, with a = 5.353 Å, c = 13.077 Å, as DFT relaxed it. It started from the Crystallography Open Database's entry 1521190, which PET-MAD relaxed first."], "structure_relaxed_by_PET_MAD": {"cell_angstrom": [[-3.093, 4.37, 0.0], [-18.522, -13.109, 0.0], [0.0, 0.0, 31.755]], "elements": ["O", "O", "O", "O", "O", "O", "La", "La", "La", "Al", "Al", "Al", "Al", "Al", "Al", "La", "La", "La", "O", "O", "O", "O", "O", "O", "O", "O", "O", "O", "O", "O", "O", "O", "O", "O", "O", "O", "La", "La", "La", "La", "La", "La", "Al", "Al", "Al", "Al", "Al", "Al", "O", "O", "O", "O", "O", "O", "O", "O", "O", "O", "O", "O", "O", "O", "O", "O", "O", "O", "La", "La", "La", "La", "La", "La", "Al", "Al", "Al", "Al", "Al", "Al", "O", "O", "O", "O", "O", "O", "O", "O", "O", "O", "O", "O", "O", "O", "O", "O", "O", "O", "La", "La", "La", "Al", "Al", "Al", "La", "La", "La", "Al", "Al", "Al", "O", "O", "O", "O", "O", "O", "O", "O", "O", "O", "O", "O", "In", "In", "In", "In", "In", "In", "In", "In", "In", "In", "In", "In", "In", "In", "In", "In", "In", "In", "In", "In", "In", "In", "In", "In", "In", "In", "In", "In", "In", "In", "In", "In", "In", "In", "In", "In", "In", "In", "In", "In", "In", "In", "In", "In", "In", "In", "In", "In", "In", "In", "In", "In"], "positions_angstrom": [[-5.192, 0.827, 5.5], [-11.366, -3.542, 5.5], [-17.54, -7.912, 5.5], [-7.125, -2.988, 5.5], [-13.299, -7.357, 5.5], [-19.473, -11.727, 5.5], [-6.18, -1.087, 6.442], [-12.354, -5.456, 6.442], [-18.528, -9.826, 6.442], [-6.291, -4.184, 6.59], [-12.465, -8.553, 6.59], [-18.639, -12.923, 6.59], [-6.043, 2.012, 6.59], [-12.217, -2.358, 6.59], [-18.391, -6.727, 6.59], [-3.085, 1.086, 6.442], [-9.259, -3.283, 6.442], [-15.433, -7.653, 6.442], [-7.694, 1.06, 6.476], [-13.868, -3.309, 6.476], [-20.042, -7.679, 6.476], [-1.564, -1.055, 6.476], [-7.738, -5.425, 6.476], [-13.912, -9.794, 6.476], [-3.945, -1.035, 7.612], [-10.119, -5.405, 7.612], [-16.293, -9.774, 7.612], [-2.294, 3.178, 7.612], [-8.467, -1.192, 7.612], [-14.641, -5.561, 7.612], [-5.43, 1.244, 8.087], [-11.604, -3.126, 8.087], [-17.778, -7.495, 8.087], [-6.812, -3.35, 8.087], [-12.986, -7.72, 8.087], [-19.16, -12.09, 8.087], [-1.53, -1.082, 9.212], [-7.704, -5.452, 9.212], [-13.878, -9.821, 9.212], [-7.708, 1.101, 9.212], [-13.882, -3.268, 9.212], [-20.056, -7.638, 9.212], [-4.616, 0.005, 9.183], [-10.79, -4.365, 9.183], [-16.963, -8.734, 9.183], [-7.71, -2.17, 9.183], [-13.883, -6.54, 9.183], [-20.057, -10.909, 9.183], [-3.015, 1.014, 9.175], [-9.189, -3.355, 9.175], [-15.363, -7.725, 9.175], [-6.226, -0.996, 9.175], [-12.399, -5.365, 9.175], [-18.573, -9.735, 9.175], [-2.43, 3.291, 10.459], [-8.604, -1.079, 10.459], [-14.777, -5.448, 10.459], [-3.884, -1.201, 10.459], [-10.058, -5.57, 10.459], [-16.232, -9.94, 10.459], [-5.257, 1.106, 10.608], [-11.431, -3.263, 10.608], [-17.605, -7.633, 10.608], [-6.884, -3.141, 10.608], [-13.058, -7.511, 10.608], [-19.232, -11.88, 10.608], [-6.15, -1.072, 11.825], [-12.33, -5.44, 11.813], [-18.495, -9.809, 11.821], [-3.062, 1.111, 11.812], [-9.233, -3.252, 11.819], [-15.417, -7.628, 11.82], [-6.145, -4.358, 11.888], [-12.332, -8.728, 11.865], [-18.48, -13.09, 11.873], [-6.166, 2.198, 11.872], [-12.324, -2.15, 11.871], [-18.51, -6.537, 11.882], [-7.64, 1.022, 11.91], [-13.812, -3.341, 11.912], [-19.979, -7.715, 11.902], [-1.572, -0.992, 11.916], [-7.751, -5.355, 11.911], [-13.932, -9.729, 11.906], [-3.954, -1.011, 13.007], [-10.132, -5.367, 13.011], [-16.301, -9.737, 13.012], [-2.25, 3.161, 13.005], [-8.433, -1.222, 13.01], [-14.636, -5.572, 13.009], [-6.789, -3.352, 13.5], [-13.003, -7.7, 13.458], [-19.121, -12.067, 13.476], [-5.421, 1.232, 13.466], [-11.578, -3.099, 13.479], [-17.767, -7.488, 13.481], [-1.502, -1.061, 14.544], [-7.711, -5.42, 14.659], [-13.845, -9.767, 14.601], [-4.508, -0.104, 14.459], [-10.707, -4.458, 14.46], [-16.865, -8.84, 14.456], [-7.652, 1.128, 14.652], [-13.859, -3.242, 14.536], [-20.021, -7.646, 14.665], [-7.771, -2.048, 14.453], [-13.964, -6.397, 14.458], [-20.116, -10.793, 14.453], [-3.016, 1.07, 14.502], [-9.184, -3.314, 14.557], [-15.391, -7.648, 14.56], [-6.16, -1.044, 14.558], [-12.369, -5.383, 14.5], [-18.519, -9.753, 14.57], [-20.978, -9.673, 15.611], [-8.604, -0.896, 15.614], [-14.772, -5.227, 15.614], [-3.659, -1.237, 15.61], [-9.967, -5.644, 15.626], [-16.029, -10.015, 15.603], [-13.935, -4.768, 17.682], [-18.99, -5.556, 17.83], [-21.794, -7.277, 18.028], [-24.576, -9.25, 17.725], [-27.225, -11.063, 18.303], [-29.87, -12.84, 18.216], [-32.58, -14.695, 17.682], [-16.82, -3.427, 17.984], [-21.604, -4.115, 18.264], [-21.41, -10.305, 17.746], [-24.205, -12.298, 17.999], [-26.972, -14.125, 17.829], [-29.698, -15.993, 17.992], [-15.899, -5.92, 19.736], [-19.191, -7.255, 20.949], [-22.256, -9.105, 20.754], [-25.222, -10.867, 20.772], [-28.394, -12.74, 20.926], [-31.537, -14.514, 20.685], [-16.169, -3.118, 20.997], [-19.277, -4.255, 20.892], [-22.359, -6.028, 20.845], [-25.354, -7.817, 20.777], [-25.314, -13.968, 20.879], [-28.452, -15.82, 20.861], [-31.521, -17.539, 20.877], [-14.433, -5.922, 23.556], [-17.52, -7.602, 23.556], [-20.607, -9.283, 23.556], [-23.695, -10.964, 23.556], [-26.782, -12.644, 23.556], [-29.87, -14.325, 23.556], [-32.957, -16.005, 23.556], [-17.523, -4.577, 23.556], [-20.61, -6.258, 23.556], [-23.697, -7.938, 23.556], [-26.785, -9.619, 23.556], [-29.872, -11.3, 23.556], [-32.96, -12.98, 23.556], [-15.664, -4.476, 26.255], [-18.751, -6.157, 26.255], [-21.838, -7.837, 26.255], [-24.926, -9.518, 26.255], [-28.013, -11.198, 26.255], [-31.1, -12.879, 26.255], [-34.188, -14.56, 26.255], [-18.754, -3.132, 26.255], [-18.748, -9.182, 26.255], [-21.836, -10.862, 26.255], [-24.923, -12.543, 26.255], [-28.01, -14.224, 26.255], [-31.098, -15.904, 26.255]]}, "structure_relaxed_by_DFT": {"cell_angstrom": [[-3.093, 4.37, 0.0], [-18.522, -13.109, 0.0], [0.0, 0.0, 31.755]], "elements": ["O", "O", "O", "O", "O", "O", "La", "La", "La", "Al", "Al", "Al", "Al", "Al", "Al", "La", "La", "La", "O", "O", "O", "O", "O", "O", "O", "O", "O", "O", "O", "O", "O", "O", "O", "O", "O", "O", "La", "La", "La", "La", "La", "La", "Al", "Al", "Al", "Al", "Al", "Al", "O", "O", "O", "O", "O", "O", "O", "O", "O", "O", "O", "O", "O", "O", "O", "O", "O", "O", "La", "La", "La", "La", "La", "La", "Al", "Al", "Al", "Al", "Al", "Al", "O", "O", "O", "O", "O", "O", "O", "O", "O", "O", "O", "O", "O", "O", "O", "O", "O", "O", "La", "La", "La", "Al", "Al", "Al", "La", "La", "La", "Al", "Al", "Al", "O", "O", "O", "O", "O", "O", "O", "O", "O", "O", "O", "O", "In", "In", "In", "In", "In", "In", "In", "In", "In", "In", "In", "In", "In", "In", "In", "In", "In", "In", "In", "In", "In", "In", "In", "In", "In", "In", "In", "In", "In", "In", "In", "In", "In", "In", "In", "In", "In", "In", "In", "In", "In", "In", "In", "In", "In", "In", "In", "In", "In", "In", "In", "In"], "positions_angstrom": [[-5.192, 0.827, 5.5], [-11.366, -3.542, 5.5], [-17.54, -7.912, 5.5], [-7.125, -2.988, 5.5], [-13.299, -7.357, 5.5], [-19.473, -11.727, 5.5], [-6.18, -1.087, 6.442], [-12.354, -5.456, 6.442], [-18.528, -9.826, 6.442], [-6.291, -4.184, 6.59], [-12.465, -8.553, 6.59], [-18.639, -12.923, 6.59], [-6.043, 2.012, 6.59], [-12.217, -2.358, 6.59], [-18.391, -6.727, 6.59], [-3.085, 1.086, 6.442], [-9.259, -3.283, 6.442], [-15.433, -7.653, 6.442], [-7.694, 1.06, 6.476], [-13.868, -3.309, 6.476], [-20.042, -7.679, 6.476], [-1.564, -1.055, 6.476], [-7.738, -5.425, 6.476], [-13.912, -9.794, 6.476], [-3.945, -1.035, 7.612], [-10.119, -5.405, 7.612], [-16.293, -9.774, 7.612], [-2.294, 3.178, 7.612], [-8.467, -1.192, 7.612], [-14.641, -5.561, 7.612], [-5.43, 1.244, 8.087], [-11.604, -3.126, 8.087], [-17.778, -7.495, 8.087], [-6.812, -3.35, 8.087], [-12.986, -7.72, 8.087], [-19.16, -12.09, 8.087], [-1.53, -1.082, 9.212], [-7.704, -5.452, 9.212], [-13.878, -9.821, 9.212], [-7.708, 1.101, 9.212], [-13.882, -3.268, 9.212], [-20.056, -7.638, 9.212], [-4.616, 0.005, 9.183], [-10.79, -4.365, 9.183], [-16.963, -8.734, 9.183], [-7.71, -2.17, 9.183], [-13.883, -6.54, 9.183], [-20.057, -10.909, 9.183], [-3.015, 1.014, 9.175], [-9.189, -3.355, 9.175], [-15.363, -7.725, 9.175], [-6.226, -0.996, 9.175], [-12.399, -5.365, 9.175], [-18.573, -9.735, 9.175], [-2.43, 3.291, 10.459], [-8.604, -1.079, 10.459], [-14.777, -5.448, 10.459], [-3.884, -1.201, 10.459], [-10.058, -5.57, 10.459], [-16.232, -9.94, 10.459], [-5.257, 1.106, 10.608], [-11.431, -3.263, 10.608], [-17.605, -7.633, 10.608], [-6.884, -3.141, 10.608], [-13.058, -7.511, 10.608], [-19.232, -11.88, 10.608], [-6.156, -1.075, 11.851], [-12.333, -5.446, 11.847], [-18.499, -9.811, 11.848], [-3.065, 1.107, 11.844], [-9.24, -3.261, 11.848], [-15.415, -7.631, 11.856], [-6.149, -4.353, 11.893], [-12.333, -8.731, 11.879], [-18.487, -13.09, 11.883], [-6.165, 2.198, 11.882], [-12.322, -2.155, 11.879], [-18.507, -6.539, 11.891], [-7.636, 1.018, 11.885], [-13.81, -3.345, 11.894], [-19.982, -7.718, 11.882], [-1.58, -0.988, 11.896], [-7.756, -5.345, 11.882], [-13.932, -9.732, 11.884], [-3.965, -0.998, 12.996], [-10.127, -5.356, 12.997], [-16.311, -9.728, 12.99], [-2.248, 3.151, 12.994], [-8.436, -1.227, 12.993], [-14.62, -5.585, 13.01], [-6.789, -3.342, 13.476], [-13.006, -7.713, 13.432], [-19.134, -12.074, 13.457], [-5.424, 1.24, 13.455], [-11.568, -3.099, 13.444], [-17.781, -7.49, 13.468], [-1.516, -1.065, 14.58], [-7.719, -5.431, 14.662], [-13.825, -9.789, 14.644], [-4.518, -0.107, 14.464], [-10.705, -4.462, 14.457], [-16.865, -8.851, 14.447], [-7.666, 1.134, 14.672], [-13.867, -3.257, 14.55], [-20.033, -7.647, 14.667], [-7.782, -2.039, 14.444], [-13.952, -6.42, 14.482], [-20.122, -10.787, 14.455], [-3.023, 1.069, 14.494], [-9.181, -3.314, 14.527], [-15.42, -7.64, 14.52], [-6.172, -1.039, 14.53], [-12.357, -5.383, 14.463], [-18.521, -9.763, 14.531], [-20.984, -9.661, 15.594], [-8.609, -0.887, 15.597], [-14.742, -5.229, 15.612], [-3.678, -1.25, 15.599], [-9.958, -5.661, 15.6], [-16.031, -10.019, 15.584], [-13.804, -4.749, 17.702], [-18.888, -5.432, 17.835], [-21.768, -7.237, 17.968], [-24.541, -9.221, 17.789], [-27.223, -11.085, 18.27], [-29.87, -12.886, 18.152], [-32.482, -14.724, 17.708], [-16.681, -3.355, 17.626], [-21.554, -4.056, 18.148], [-21.396, -10.276, 17.78], [-24.196, -12.301, 17.987], [-26.983, -14.152, 17.825], [-29.627, -16.037, 17.828], [-15.913, -5.993, 19.392], [-19.149, -7.212, 20.783], [-22.383, -9.098, 20.662], [-25.318, -10.924, 20.701], [-28.54, -12.785, 20.803], [-31.684, -14.616, 20.671], [-16.149, -3.249, 20.728], [-19.236, -4.198, 20.766], [-22.376, -5.988, 20.7], [-25.443, -7.835, 20.671], [-25.475, -14.015, 20.728], [-28.6, -15.877, 20.7], [-31.592, -17.664, 20.769], [-14.378, -5.917, 23.277], [-17.466, -7.597, 23.277], [-20.553, -9.278, 23.277], [-23.64, -10.959, 23.277], [-26.728, -12.639, 23.277], [-29.815, -14.32, 23.277], [-32.902, -16.0, 23.277], [-17.468, -4.572, 23.277], [-20.556, -6.253, 23.277], [-23.643, -7.934, 23.277], [-26.73, -9.614, 23.277], [-29.818, -11.295, 23.277], [-32.905, -12.975, 23.277], [-15.609, -4.471, 25.976], [-18.696, -6.152, 25.976], [-21.784, -7.832, 25.976], [-24.871, -9.513, 25.976], [-27.958, -11.194, 25.976], [-31.046, -12.874, 25.976], [-34.133, -14.555, 25.976], [-18.699, -3.127, 25.976], [-18.694, -9.177, 25.976], [-21.781, -10.857, 25.976], [-24.869, -12.538, 25.976], [-27.956, -14.219, 25.976], [-31.043, -15.899, 25.976]]}, "notes_on_the_results": {"warnings": ["The first layer's atoms have moved sideways against one another by 0.8 Å in rms, so that layer has turned or rearranged under the rest of the film, and the results are for that structure. In PET-MAD this placing takes 0.49 J/m² to part, against a median of 0.48 for all 16."]}, "run_times": ["search of a film's placings with PET-MAD (172 atoms): 229 s on 16 vCPUs (AMD EPYC).", "r²SCAN+rVV10 relaxation of a slab, 5 runs (52 to 172 atoms): 66 to 466 s each on 16 vCPUs (AMD EPYC).", "r²SCAN+rVV10 levels of a slab (172 atoms): 84 s on 16 vCPUs (AMD EPYC)."]}